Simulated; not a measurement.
{"formula": "Au3P11", "space_group": "Cm", "property": "orbital make-up of the electronic states", "method": {"name": "r²SCAN, with Löwdin's projections of the states", "program": "our DFT code", "known_error": "In our tests on 61 crystals, our DFT code and VASP agreed within 0.05 eV on a centre and 1 point on a share nine times in ten, but another choice of orbitals often changes a share by 10 to 60% of itself, and typically moves a centre by 0.1 eV, or by 0.3 for an early metal's d and 0.7 for a metal's p."}, "notes": ["Our DFT code projects the states on free atoms' orbitals, made orthogonal by Löwdin's method, and our own script averages over energy, so counts and shares are approximate.", "A shell's centre is the mean energy of the middle 80% of its filled states, over all its element's atoms, and its marks are the means around their 10% and 90% points. Its count includes its share of the bonds, so a formally empty shell has one too.", "Energies are from the valence-band top, and states are counted down to −12 eV, or −17 for P 3p. A shell may have gaps between its marks, so its centre is a mean and needn't be a level. Weight in a distant band can pull a mark far out, and the centre too.", "The shares of the highest filled and the lowest empty state are means over any states that are degenerate with them. Those within 0.3 eV can differ, since a flatter band nearby can outweigh that state.", "The rest of the states lies in shells that aren't named, such as most elements' outer s, or in no orbital, as between the atoms. Most metals' empty p shells aren't projected on, so their neighbours' counts and shares take in part of that weight.", "These states are calculated without spin–orbit coupling, which would split Au 5d."], "caution": "The crystal's structure or ground state is in some doubt; see the notes after the results.", "structure": {"cell": {"a": 12.907, "b": 7.536, "c": 6.506, "beta": 118.89}, "sites": [["Au", "2a", 0, 0, 0], ["Au", "2a", 0.3034, 0, 0.8752], ["Au", "2a", 0.6005, 0, 0.7998], ["P", "2a", 0.0996, 0, 0.7559], ["P", "2a", 0.5121, 0, 0.0583], ["P", "2a", 0.7823, 0, 0.7498], ["P", "4b", 0.0161, 0.2347, 0.5353], ["P", "4b", 0.0747, 0.2513, 0.2644], ["P", "4b", 0.2642, 0.2688, 0.5254], ["P", "4b", 0.3336, 0.3492, 0.292]], "relaxed_in": "r²SCAN", "starting_structure": "a calculated one from the Open Quantum Materials Database"}, "values": {"filled_shells": {"Au 5d": {"electrons_per_atom": 9.6, "centre_eV": -4.67, "lower_mark_eV": -6.4, "upper_mark_eV": -2.5}, "P 3p": {"electrons_per_atom": 3.4, "centre_eV": -5.14, "lower_mark_eV": -10.8, "upper_mark_eV": -1.5}}, "shares_within_0.3_eV_of_the_valence_band_top_percent": {"P 3p": 60, "Au 5d": 19, "the rest": 21}, "shares_within_0.3_eV_of_the_conduction_band_bottom_percent": {"P 3p": 65, "Au 5d": 4, "the rest": 31}, "shares_of_the_highest_filled_state_percent": {"P 3p": 60, "Au 5d": 19, "the rest": 21}, "shares_of_the_lowest_empty_state_percent": {"P 3p": 66, "Au 5d": 4, "the rest": 30}}, "ground_state": {"method": "r²SCAN", "program": "our DFT code", "energy_above_hull_meV_per_atom": 20, "magnetic_order": "none"}, "notes_on_the_results": {"notes": ["The remaining notes are on the crystal's structure and ground state.", "The crystal's relaxation moved far from the starting structure.", "At its size, the gap in r²SCAN is typically 20 to 40% too narrow, by our tests, and can be under half the real one."]}, "run_times": {"this_property": ["Our DFT code, r²SCAN single point with density of states (14 atoms, 5×5×5 k-mesh, 810-point k-mesh for the density of states): 51 s on 16 vCPUs (AMD EPYC)."]}}